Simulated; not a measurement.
{"formula": "RaTe3", "space_group": "P-42_1m", "property": "spin–orbit splittings at the band edges", "method": {"name": "r²SCAN with spin–orbit coupling", "program": "dft", "known_error": "In our tests on 11 semiconductors with no atom heavier than tellurium, r²SCAN's split-off energies were typically 5% under the measured ones (in Carrier and Wei, arXiv:cond-mat/0403409), while its gaps are usually too narrow, and its spin splittings have had only one test against measurement (Sakano et al., arXiv:1205.3005)."}, "notes": ["The bands, and so the gap, were made self-consistent with spin–orbit coupling, with no atom moved.", "Coordinates of k are in the reciprocal axes of the conventional cell.", "The remaining notes are on the crystal's structure and ground state.", "Nearly all the compounds of Ra from which the hull is built are copies of like elements' compounds, so a missing competing phase is likelier than usual.", "Without spin–orbit coupling, a narrow gap in r²SCAN+rVV10 of a compound of Sb, Te, Hg or Tl can be too wide as well as too narrow.", "With spin–orbit coupling a gap in r²SCAN+rVV10 is usually too narrow, so it needn't be nearer the real one than the gap without."], "caution": "Some of these results are doubtful; see the notes after them.", "values": {"r²SCAN_gap_without_the_coupling_eV": 1.17, "r²SCAN_gap_with_the_coupling_eV": 1.0, "valence_top_at": "near k = (0.01, 0.01, 0)", "conduction_bottom_at": "near k = (0.04, 0, 0.06)", "valence_spin_splitting_meV": 2, "valence_spin_splitting_coefficient_α_eV_Å": 0.13, "conduction_spin_splitting_meV": 35, "conduction_spin_splitting_coefficient_α_eV_Å": 0.59}, "structure": {"cell": {"a": 8.083, "c": 4.51}, "sites": [["Ra", "2a", 0, 0, 0], ["Te", "2c", 0, 0.5, 0.1283], ["Te", "4e", 0.1975, 0.6975, 0.4957]], "relaxed_in": "r²SCAN+rVV10", "starting_structure": "a guess, made by putting other elements into another crystal's structure, with its cell estimated from like compounds, by learned potentials and a fit to DFT's volumes"}, "ground_state": {"method": "r²SCAN+rVV10", "program": "dft", "energy_above_hull_meV_per_atom": 0, "magnetic_order": "none"}, "notes_on_the_results": {"notes": ["Without the coupling, the valence edge at Γ has three levels within 408 meV. With it, the second pair of levels there lies 207 meV lower than the first, and the third 621 meV lower. The closest fit to one threefold level has a split-off energy of 367 meV. That doesn't count as a value, since levels so far apart may be unrelated, and fit by chance.", "Without the coupling, the conduction edge isn't a threefold level that lies clear of the other bands, so it gets no split-off energy.", "Spins at the valence edge: the band's two branches lie 2.3 meV apart. The edge lies 0.009 Å⁻¹ from Γ, where time reversal makes them meet, and under 1 meV higher than the band there. Near Γ they part by 2αk, with a linear coefficient α of 0.13 eV Å across [0 0 1] and next to nothing along it. The two branches carry next to no spin. What they have is about 7% of a full spin, and its share on one axis, 50%, doesn't count.", "Spins at the conduction edge: the band's two branches lie 35 meV apart. The edge lies 0.093 Å⁻¹ from Γ, where time reversal makes them meet, and 16 meV lower than the band there. Near Γ they part by 2αk, with a linear coefficient α of 0.59 eV Å across [0 0 1] and next to nothing along it. The edge's offset is partly in a direction with less splitting, and parts the levels only as 0.032 Å⁻¹ would at the largest α. The spins turn the opposite way to k as k goes round the point, in Dresselhaus's pattern. Their component along any one axis makes up at most 50% of their squared length, with each direction of k weighted by its splitting squared. Rashba's pattern makes up 0% of the spins' squared length, with the same weights."]}, "run_times": {"this_property": ["r²SCAN single point, 2 runs (8 atoms): 17 s (45 k-points) and 29 s (128 k-points) on 4 vCPUs (Intel Xeon).", "r²SCAN single point with band energies, 3 runs (8 atoms, 45 k-points): from 28 s (bands at 9 k-points) to 76 s (bands at 64 k-points) on 4 vCPUs (Intel Xeon), summing to 2.4 min.", "r²SCAN+SOC single point with band energies (8 atoms, 45 k-points, with a search for the band edges over many further k-points): 7.1 min on 16 vCPUs (Intel Xeon).", "Together these used 2.1 vCPU-hours."]}}